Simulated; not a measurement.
{"formula": "Tl3Bi3PaSe8", "space_group": "R-3m", "property": "Bader charges", "method": {"name": "r²SCAN+rVV10, with Bader's analysis of the density", "program": "our DFT code", "known_error": "In our tests on over 100 crystals, our DFT code's and VASP's mean charges of an element differed by 0.01 e in the median, and by about 0.3 e at most, in perchlorates, where our DFT code's match a calculation with all the electrons."}, "notes": ["Sites are numbered by element in the order of the structure's list, and are given only where an element's atoms differ by 0.05 e or more.", "A Bader charge is not an oxidation state: in a salt it's usually smaller, and in an alloy it also counts how the atoms share the space.", "Our own script averages the atoms' charges, and gives any maximum of the density on a bond between two like atoms of a non-metal or metalloid to those atoms.", "The values leave out spin–orbit coupling.", "The remaining notes are on the crystal's structure and ground state.", "Few compounds of Pa have been made, so a missing competing phase is likelier than usual.", "A partly filled 5f shell has several states in r²SCAN, and a calculation can end in one that is up to 0.1 eV per atom above the lowest, with another gap and another ranking of the magnetic orders.", "r²SCAN puts the filled 5f levels of protactinium too high and the empty ones too low, so the real gap may be much wider than r²SCAN's.", "With spin–orbit coupling a gap in r²SCAN+rVV10 is usually too narrow, so it needn't be nearer the real one than the gap without.", "r²SCAN+rVV10 can choose the wrong magnetic order, or give one to a crystal that really has none."], "caution": "The crystal's structure or ground state is in some doubt; see the notes after the results.", "structure": {"cell": {"a": 8.429, "c": 22.819}, "sites": [["Tl", "9d", 0.5, 0, 0.5], ["Bi", "9e", 0.5, 0, 0], ["Pa", "3a", 0, 0, 0], ["Se", "6c", 0, 0, 0.2604], ["Se", "18h", 0.1633, 0.8367, 0.0711]], "relaxed_in": "r²SCAN+rVV10", "starting_structure": "a calculated one from the Alexandria database"}, "values": {"mean_charges_e": {"Tl": 0.57, "Bi": 1.16, "Pa": 2.08, "Se": -0.91}, "charges_of_unlike_sites_e": {"Se1": -0.85, "Se2": -0.93}, "mean_basin_volumes_Å3": {"Tl": 31.2, "Bi": 23.9, "Pa": 21.6, "Se": 34.1}}, "ground_state": {"method": "r²SCAN+rVV10", "program": "our DFT code", "energy_above_hull_meV_per_atom": 21, "magnetic_order": "antiferromagnetic"}, "notes_on_the_results": {"notes": ["The remaining notes are on the crystal's structure and ground state.", "The ground state's moments on protactinium are the spins alone, without the orbital moments that spin–orbit coupling brings. The real moments on protactinium, and their order, may be quite different, or they may vanish."]}, "run_times": {"this_property": ["Our DFT code, r²SCAN+rVV10 single point with Bader charges (30 atoms, 108 k-points, spin-polarised): 9.2 min on 16 vCPUs (Intel Xeon)."]}}